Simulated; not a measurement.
{"step": "Ir(CH2CHCH2)3* → Ir(CH2CHCH2)2* + CH2CHCH2*", "covered_by": "CH3C*, 6 in the cell, or 3.7 a nm²", "face": "Ir(111)", "about": "Part of a network of reactions for the thermal atomic layer deposition of Ir on itself. The slab was cut from the crystal at rev-vdW-DF2's lattice (a = 3.859 Å), and is 11.1 Å thick, with its lowest 67% of atoms held. In rev-vdW-DF2's tests of this slab with Cl, CO and an adatom, a finer k-mesh than the energies' moved an energy of adsorption by up to 0.02 eV (1.0%), a wider cell (where the site was the same) by 0.05 eV (2.3%), and more held layers by 0.06 eV (2.9%), where the percentages are of those energies' mean size.", "method": "Plane-wave PAW DFT in our DFT code. rev-vdW-DF2 made the structures and vibrations, from starts that learned potentials proposed, and r²SCAN+rVV10, optB88-vdW and RPBE are single points on those structures. optB88-vdW is close kin to rev-vdW-DF2, so their agreement shows little. RPBE has no dispersion, so it binds large fragments too weakly, to the slab and to each other. A star marks what is adsorbed. Energies are electronic, with no zero-point energy unless they say so. PET-MAD ran with D3 dispersion. The slab is Ir150, with its lowest 100 atoms held, in a cell of 1.61 nm² by 32.5 Å, with a dipole correction. Its k-mesh is 2×2 shifted for structures and 3×3 shifted for energies, which are extrapolated from a Gaussian smearing of 0.2 eV. Each energy had a search for lower electronic states. rev-vdW-DF2's also tested for a magnet, and the other methods have spin only where it found one. In a bond or a structure the slab's atoms are marked (s) and the layer's (l), and z is from the slab's highest atom under the layer alone. Atoms count as bonded within 1.22 times the sum of their covalent radii plus 0.1 Å, and hollows of different stacking aren't told apart. Wavenumbers are with the slab held still, so by the reduced mass the stretch of a bond to one of its atoms is too low, by up to about half where that atom is much the lighter. The layer is held still too, so the stretch of a heavy atom's bond to one of its light atoms can be several times too low. The layer's copies are spectators, and whatever the equation names is added to them. Every structure has that same count, which stay whole on the slab but are arranged anew, and its energy is taken against the layer alone, as its own search arranged it, which needn't be the lowest way. What is added can squeeze the spectators into the rest of a small cell, which can cost more than on a wide face at this coverage. Only a metal atom that is added, bare or in a complex, may bond to spectators, and not if one of its ligands is their like. Any other bond to one counts as another species, and so as another step. Whether such a layer would form, or last at a process's temperature, isn't tested here. Each reactant and product is at its lowest found, in a cell of its own with the whole layer. But Ir(CH2CHCH2)3* was sought by landing the free molecule, so a lower form may lie behind a barrier. A path may pass through such a form, and the values still count from the given one.", "the_layer_alone_in_rev-vdW-DF2": {"copies_by_their_bonds": {"C to 3 Ir": 6}}, "search": "The learned potential PET-MAD began 32 scans, tried tops in 96 further arrangements of the spectators, and refined the lowest. DFT tried 3 of its lowest paths, and a lower one may exist. Moves between sites, of the spectators too, are taken to be faster than the step.", "known_errors": ["Against 15 barriers of small molecules on Ru, Rh, Ir and NiAl, derived from measurements (three are those of functionals that match molecular beams, one of them RPBE), the mean absolute error was 0.41 eV (46% of the mean size) in rev-vdW-DF2, 0.50 (55%) in r²SCAN+rVV10, 0.35 (39%) in optB88-vdW and 0.16 (18%) in RPBE. On average rev-vdW-DF2 put the 7 from the gas 0.56 eV (77%) too low, the 5 splittings on the surface 0.29 eV (31%) too low and the 3 recombinations 0.28 eV (22%) too high. In rev-vdW-DF2, 29 differences between them of over 0.2 eV (0.87 on average) were 58% off, and 86% had the right sign. So rev-vdW-DF2 missed our pass mark (0.2 eV and 25%, with differences under 50% off and 85% right in sign). RPBE met it. Trends between faces are barely tested. No measured case had a halogen, a precursor or a large ligand, or was on Mo or a silicide.", "In all 26 whole reactions that were checked against tabulated enthalpies (of metal halides, carbonyls and RuO₄), all four methods put the way from the gaseous precursor to the film too far uphill, by a mean 1.6 to 1.9 eV a molecule (47% to 57% of the mean size). Their spread doesn't show this error, and how it's shared among the steps is unknown.", "That check is of clean faces. Among spectators only two values were checked, water's binding among O on Ru and CO's barrier to burning among O on Rh (with 0.44 of a layer, against the measured 0.5), and the mean absolute error was 0.18 eV (20% of the mean size) in rev-vdW-DF2, 0.33 (37%) in r²SCAN+rVV10, 0.18 (21%) in optB88-vdW and 0.27 (30%) in RPBE. These are too few for a pass.", "A lower arrangement may exist. A fragment that is no step's reactant has seldom had such a start.", "Of 161 random states and tops on covered faces, a search twice as long from another seed found one lower by over 0.1 eV for 29 (18%), by 1.12 eV at most, and only a higher one for 25. It found one for 1 of the 2 that had none.", "In 14 random cases with no spin in the narrower cells, VASP's r²SCAN+rVV10 gave the saddles' heights over their two ends within 0.008 eV of this program's on average (1.0% of their mean size), and 0.04 eV at worst."], "outcome": "The top is a saddle that was converged on DFT's forces, with a negative curvature along its mode. DFT relaxations from its two sides gave the structures before and after it. Those could stop at 0.05 eV/Å, so either may be a shelf and no true minimum.", "top_above_the_reactants_eV": {"covered": {"rev-vdW-DF2": 1.1, "r²SCAN+rVV10": 1.08, "optB88-vdW": 1.15, "RPBE": 1.38, "range": "0.30 eV, 25% of their mean size (0.07 eV without RPBE)"}}, "top_above_the_free_molecule_eV": {"covered": {"rev-vdW-DF2": 0.35, "r²SCAN+rVV10": 0.07, "optB88-vdW": 0.25, "RPBE": 2.36, "range": "2.29 eV, 302% of their mean size (0.28 eV without RPBE)", "signs": "agree"}}, "top_above_the_products_eV": {"covered": {"rev-vdW-DF2": 3.76, "r²SCAN+rVV10": 4.04, "optB88-vdW": 3.75, "RPBE": 3.05, "range": "0.99 eV, 27% of their mean size (0.29 eV without RPBE)"}}, "reaction_energy_eV": {"covered": {"rev-vdW-DF2": -2.66, "r²SCAN+rVV10": -2.96, "optB88-vdW": -2.59, "RPBE": -1.67, "range": "1.29 eV, 52% of their mean size (0.37 eV without RPBE)", "signs": "agree"}, "clean": {"rev-vdW-DF2": -3.04, "r²SCAN+rVV10": -3.44, "optB88-vdW": -2.91, "RPBE": -2.09}}, "rates": {"about": "By transition-state theory, at kT/h over the highest in free energy of the top and the two sides, with no tunnelling, diffusion or count of equivalent paths. Where two fragments meet, a constant is per site, and is to be multiplied by both coverages. The adsorbate's atoms vibrate harmonically on a rigid slab, with imaginary modes and those under 50 cm⁻¹ raised to that, which understates the entropy of what is loosely bound. They leave out the layer's own vibrations and the entropy of its arrangements.", "°C": [200, 300, 400], "forward": {"rev-vdW-DF2_zero_point_change_to_the_top_eV": -0.06, "rev-vdW-DF2_prefactor_over_the_top_at_300_°C_per_s": "9.1e+12", "log10_rate_constant_per_s": {"rev-vdW-DF2": [1.8, 3.8, 5.2], "r²SCAN+rVV10": [2.1, 4.0, 5.4], "optB88-vdW": [1.3, 3.4, 4.8], "RPBE": [-1.1, 1.4, 3.2], "range": [3.2, 2.6, 2.2], "range_without_RPBE": [0.8, 0.6, 0.6]}}, "backward": {"rev-vdW-DF2_zero_point_change_to_the_top_eV": -0.06, "rev-vdW-DF2_prefactor_over_the_top_at_300_°C_per_s": "3.5e+13", "log10_rate_constant_per_s": {"rev-vdW-DF2": [-26.0, -19.1, -14.2], "r²SCAN+rVV10": [-29.0, -21.5, -16.3], "optB88-vdW": [-25.8, -18.9, -14.0], "RPBE": [-18.4, -12.7, -8.8], "range": [10.6, 8.8, 7.5], "range_without_RPBE": [3.2, 2.6, 2.3]}}, "from_the_gas": {"about": "Of an ideal gas that is trapped at every collision, and then either leaves or takes this step, on 15 sites a nm². It assumes a free way to where the path begins, which may be a ready hole in the layer, so the real chance may be orders of magnitude lower.", "collisions_per_site_and_s_at_10_Pa": [4500.0, 4100.0, 3800.0], "log10_chance_per_collision_if_the_way_in_is_free": {"rev-vdW-DF2": [-8.3, -7.6, -7.1], "r²SCAN+rVV10": [-5.2, -5.1, -5.0], "optB88-vdW": [-7.2, -6.8, -6.4], "RPBE": [-29.7, -25.3, -22.1], "range": [24.5, 20.2, 17.1], "range_without_RPBE": [3.1, 2.5, 2.1]}}}, "in_rev-vdW-DF2": {"apart": {"Ir(CH2CHCH2)3*": "C to 1 Ir (×2)", "Ir(CH2CHCH2)2*": "Ir to 3 Ir; C to 1 Ir (×2)", "CH2CHCH2*": "C to 1 Ir (×3)"}, "along_the_path": {"before": {"eV_against_the_top_on_the_structures_mesh": -1.07, "parting_Ir1–C21_Å": 2.18, "bonded": "C to 1 Ir (×2)"}, "top": {"eV_against_the_top_on_the_structures_mesh": 0.0, "parting_Ir1–C21_Å": 2.89, "bonded": "C to 2 Ir; C to 1 Ir (×2)"}, "after": {"eV_against_the_top_on_the_structures_mesh": -0.38, "parting_Ir1–C21_Å": 3.01, "bonded": "C to 1 Ir (×3)"}}, "at_the_top": {"bonds_to_the_slab_Å": {"C18–Ir(s)": [2.45, 2.5], "C21–Ir(s)": [2.15], "C23–Ir(s)": [2.12]}, "own_bonds_Å": {"Ir1–C2": 2.11, "Ir1–C5": 2.12, "C2–C5": 1.45, "Ir1–C7": 2.21, "C5–C7": 1.41, "Ir1–C10": 2.12, "Ir1–C13": 2.12, "C10–C13": 1.45, "Ir1–C15": 2.18, "C13–C15": 1.42, "C18–C21": 1.45, "C21–H22": 1.15, "C21–C23": 1.5}, "bader_charge_e": 0.12, "bader_charges_e": {"Ir1": 0.52, "C2": -0.09, "C5": -0.07, "C7": -0.14, "C10": -0.08, "C13": -0.09, "C15": -0.09, "C18": -0.17, "C21": -0.1, "C23": -0.09}, "work_function_eV": {"the_layer_alone": 4.35, "with_it": 3.34}, "wavenumbers_cm-1": "187i 31 38 52 61 79 92 125 139 162 171 224 236 339 351 376 399 411 431 447 450 526 571 586 611 711 774 782 784 786 813 854 878 881 903 916 927 941 945 949 961 972 995 1003 1009 1046 1130 1149 1155 1199 1205 1243 1353 1360 1368 1404 1437 1444 1453 1464 2347 2892 2938 2998 3002 3014 3028 3029 3067 3081 3082 3085 3093 3108 3113", "to_the_nearest_spectators_Å": ["Ir1–H(l) 2.04", "H8–H(l) 2.16", "H19–H(l) 2.26"]}}, "notes": ["Ir(CH2CHCH2)3* is bound differently on the clean face (C to 1 Ir (×2)), so the two faces' values are of unlike states.", "Some of the clean face's values are from a cell of another width.", "The clean face's top is no saddle.", "The two faces' tops are bound in unlike ways, so their difference includes a change of path.", "In RPBE the reactant lies above the free molecule at this structure, so barriers and rates from that state mean little there."], "run_times": ["a search for a fragment's layers with the learned potential PET-MAD (250 atoms): 7,870 s on 16 vCPUs (Intel Xeon).", "anneals by molecular dynamics, and relaxations with a learned potential, and not DFT (180 atoms): 80 s on one shared H100.", "relaxations with a learned potential, and not DFT (180 atoms): 1 s on one shared H100.", "rev-vdW-DF2 relaxation of a slab in our DFT code, 4 runs (180 atoms): 230 to 373 s each on 16 vCPUs (AMD EPYC, Intel Xeon).", "a run of our DFT code that needed more memory, 2 runs (180 atoms): 460 to 692 s each on 16 vCPUs (AMD EPYC, Intel Xeon).", "rev-vdW-DF2 single point on a slab in our DFT code, with a search for lower electronic states, 3 runs (180 to 205 atoms): 911 to 2,110 s each on 32 vCPUs (AMD EPYC, Intel Xeon).", "a search for a fragment's poses with the learned potential PET-MAD (175 atoms): 2,022 s on 16 vCPUs (AMD EPYC).", "a search for a step's saddles with the learned potential PET-MAD, 2 runs (175 to 205 atoms): 5,796 to 10,496 s each on 16 vCPUs (AMD EPYC).", "a search for a fragment's poses among spectators with the learned potential PET-MAD (205 atoms): 700 s on 16 vCPUs (Intel Xeon).", "rev-vdW-DF2 search for a saddle and its ends in our DFT code, with the learned potential PET-MAD choosing the steps, 2 runs (205 atoms): 3,437 to 24,933 s each on 16 vCPUs (AMD EPYC).", "r²SCAN+rVV10 single point on a slab in our DFT code, with a search for lower electronic states (180 atoms): 770 s on 16 vCPUs (AMD EPYC).", "optB88-vdW single point on a slab in our DFT code, with a search for lower electronic states (180 atoms): 313 s on 16 vCPUs (AMD EPYC).", "RPBE single point on a slab in our DFT code, with a search for lower electronic states (180 atoms): 235 s on 16 vCPUs (AMD EPYC).", "rev-vdW-DF2 single point on a slab in our DFT code, with a search for lower electronic states (180 atoms): 292 s on 16 vCPUs (Intel Xeon).", "rev-vdW-DF2 relaxation of a held top in our DFT code, with the learned potential PET-MAD choosing the steps (205 atoms): 716 s on 16 vCPUs (Intel Xeon).", "r²SCAN+rVV10 single point on a slab in our DFT code, with a search for lower electronic states (205 atoms): 836 s on 32 vCPUs (Intel Xeon).", "optB88-vdW single point on a slab in our DFT code, with a search for lower electronic states (205 atoms): 139 s on 32 vCPUs (AMD EPYC).", "RPBE single point on a slab in our DFT code, with a search for lower electronic states (205 atoms): 396 s on 32 vCPUs (Intel Xeon).", "rev-vdW-DF2 force constants of an adsorbate by finite differences in our DFT code, 5 runs (205 atoms): 2,061 to 6,869 s each on 16 vCPUs (AMD EPYC, Intel Xeon)."]}